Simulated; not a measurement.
{"material": "amorphous Hf₀.₈Mg₀.₂O₁.₈ on GaN", "family": "amorphous insulators on GaN and silicon carbide", "design": {"channel": "GaN", "host": "Hf", "guest": "Mg", "share": 0.2, "nitrogen": 0}, "what": "one cell of amorphous Hf₀.₈Mg₀.₂O₁.₈", "formula": "Hf28Mg7O63", "method": "Quenched from the melt with the learned potential PET-MAD, which also gave the vibrations, and relaxed with its cell in r²SCAN (our DFT code). The gap with vibrations is from one snapshot, so its difference from the gap at rest is noisy. A gap is at Γ. It passes over one filled level for every 20 anions, and up to as many empty ones that are spread over fewer than ten atoms. The optical permittivity is from r²SCAN in VASP.", "check_against_measurements": {"summary": "Barriers for holes were compared with 18 photoemission values from three groups, mostly of simple oxides on GaN. A change of insulator within one group's values was 0.63 eV off, against 1.03 eV for predicting no change, but among the metal oxides alone it was hardly better than predicting no change. Barriers for electrons failed the same check (1.6 eV off, no better than no change), and oxynitrides, the interface's own dipole and the other properties are unchecked.", "properties": {"barrier for holes": {"bar": "missed, with an error in a change of 0.63 eV, where 0.5 was allowed and predicting no change gives 1.03", "least_change_taken_as_resolved": "0.65 eV"}}, "failed": {"barrier for electrons": "an error in a change of 1.63 eV, against a bar of 0.50 and 1.60 for predicting no change"}}, "caveats": ["The hybrid's gaps of these glasses can miss those of real films by about 2 eV either way. Silica's is 9.9 eV against a measured 8.9 (Afanas'ev and Stesmans, 2000), and MgO's barriers on GaN are 2.3 eV for holes and 0.1 for electrons, against a measured 1.2 and 2.8 (Supardan and colleagues, 2019)."], "caution": "Some of these results are doubtful; see the notes after them.", "quench_ps": 14.1, "partly_crystallised": false, "density_g_cm3": 8.038, "optical_permittivity_zz": 3.842, "gap_ev": {"r2scan": 4.536, "hse06": 5.593, "dielectric_dependent_pbe0": 6.434, "dielectric_dependent_pbe0_with_vibrations": 6.142}, "cations": {"Hf": {"anions_around": 6.143, "median_bond_angstrom": 2.081}, "Mg": {"anions_around": 5.0, "median_bond_angstrom": 2.05}}, "largest_force_left_ev_angstrom": 0.046, "structure_from_learned_potential": {"lattice_angstrom": [[10.883, 0.0, 0.0], [0.0, 10.883, 0.0], [0.0, 0.0, 10.883]], "sites_fractional": [["Hf", 0.1328, 0.4379, 0.2477], ["Hf", 0.0432, 0.8808, 0.3211], ["Hf", 0.5183, 0.5089, 0.211], ["Mg", 0.94, 0.4066, 0.459], ["Hf", 0.3202, 0.6931, 0.3521], ["O", 0.598, 0.5449, 0.569], ["O", 0.8937, 0.2241, 0.9018], ["Hf", 0.9414, 0.0189, 0.9029], ["O", 0.2627, 0.607, 0.7194], ["O", 0.0015, 0.2951, 0.3156], ["O", 0.5543, 0.073, 0.1973], ["O", 0.1465, 0.8656, 0.1641], ["O", 0.2167, 0.2193, 0.7923], ["Hf", 0.135, 0.2011, 0.4373], ["O", 0.6797, 0.7916, 0.9977], ["O", 0.202, 0.7701, 0.9565], ["O", 0.3921, 0.4477, 0.6135], ["O", 0.6847, 0.8293, 0.2489], ["Mg", 0.9327, 0.9268, 0.64], ["O", 0.5104, 0.2798, 0.7813], ["Mg", 0.8428, 0.5916, 0.2616], ["O", 0.1534, 0.7576, 0.4036], ["Hf", 0.7614, 0.6196, 0.5788], ["O", 0.3556, 0.355, 0.0792], ["Hf", 0.4458, 0.6246, 0.6581], ["O", 0.5665, 0.2895, 0.5092], ["Hf", 0.2255, 0.3987, 0.711], ["Hf", 0.5119, 0.8865, 0.2223], ["O", 0.6158, 0.0388, 0.8884], ["O", 0.9557, 0.8489, 0.9905], ["O", 0.0003, 0.0945, 0.7231], ["O", 0.7353, 0.2194, 0.7034], ["O", 0.3832, 0.5146, 0.3626], ["O", 0.5416, 0.5431, 0.0283], ["O", 0.5107, 0.9708, 0.6686], ["Hf", 0.8986, 0.154, 0.2444], ["Hf", 0.7564, 0.9024, 0.4193], ["O", 0.089, 0.3233, 0.0728], ["O", 0.1198, 0.0581, 0.9442], ["O", 0.3635, 0.8866, 0.335], ["Hf", 0.4951, 0.9047, 0.8734], ["O", 0.5039, 0.3167, 0.2822], ["O", 0.0405, 0.4025, 0.7636], ["O", 0.7711, 0.6623, 0.7576], ["Hf", 0.2467, 0.9431, 0.028], ["Hf", 0.4802, 0.391, 0.9277], ["Hf", 0.6618, 0.6311, 0.9033], ["Hf", 0.2287, 0.2567, 0.9806], ["O", 0.2452, 0.2863, 0.5607], ["O", 0.8739, 0.9634, 0.2699], ["Hf", 0.186, 0.0444, 0.7397], ["O", 0.3215, 0.9599, 0.8418], ["O", 0.0998, 0.4958, 0.4155], ["O", 0.2978, 0.4103, 0.8746], ["O", 0.5151, 0.7364, 0.801], ["O", 0.5598, 0.5082, 0.7946], ["Hf", 0.127, 0.7085, 0.7906], ["Hf", 0.8113, 0.8626, 0.1087], ["O", 0.6913, 0.7698, 0.5156], ["O", 0.8145, 0.4307, 0.6487], ["O", 0.7847, 0.0138, 0.5605], ["O", 0.7676, 0.1681, 0.3596], ["O", 0.0032, 0.649, 0.6641], ["O", 0.0715, 0.0634, 0.331], ["Hf", 0.9193, 0.269, 0.7135], ["Mg", 0.034, 0.6538, 0.4887], ["Hf", 0.4053, 0.9646, 0.5057], ["O", 0.0826, 0.8833, 0.7459], ["O", 0.9372, 0.8409, 0.4742], ["O", 0.8733, 0.5734, 0.4371], ["O", 0.3942, 0.7451, 0.5259], ["O", 0.2424, 0.3005, 0.3225], ["O", 0.8316, 0.0441, 0.058], ["O", 0.996, 0.2589, 0.5452], ["O", 0.9341, 0.7456, 0.2081], ["O", 0.3106, 0.1161, 0.0697], ["O", 0.6811, 0.531, 0.2534], ["Hf", 0.6793, 0.0463, 0.7077], ["Hf", 0.3893, 0.3445, 0.4487], ["Hf", 0.9137, 0.3828, 0.0241], ["Mg", 0.9135, 0.5454, 0.7877], ["O", 0.1989, 0.6071, 0.1951], ["O", 0.4614, 0.6963, 0.2299], ["O", 0.4063, 0.137, 0.4341], ["O", 0.4309, 0.8911, 0.0504], ["O", 0.8199, 0.2758, 0.1292], ["O", 0.8173, 0.95, 0.7856], ["Hf", 0.0754, 0.6952, 0.0795], ["Hf", 0.5847, 0.1641, 0.3606], ["O", 0.034, 0.6087, 0.9181], ["Hf", 0.6159, 0.3684, 0.666], ["O", 0.8002, 0.4972, 0.9352], ["Mg", 0.451, 0.211, 0.1361], ["Mg", 0.706, 0.1657, 0.0012], ["O", 0.578, 0.2784, 0.026], ["O", 0.2324, 0.0255, 0.5629], ["O", 0.972, 0.5118, 0.1558], ["O", 0.577, 0.9751, 0.4127]]}, "structure_after_r2scan": {"lattice_angstrom": [[10.814, 0.15, -0.05], [0.15, 10.732, -0.163], [-0.05, -0.163, 10.998]], "sites_fractional": [["Hf", 0.1397, 0.4224, 0.2309], ["Hf", 0.0434, 0.8881, 0.318], ["Hf", 0.5297, 0.5029, 0.2024], ["Mg", 0.9834, 0.4076, 0.4566], ["Hf", 0.3104, 0.6865, 0.3329], ["O", 0.6136, 0.5516, 0.5704], ["O", 0.9019, 0.2385, 0.8918], ["Hf", 0.9281, 0.0388, 0.9106], ["O", 0.2655, 0.6011, 0.7203], ["O", 0.9852, 0.3199, 0.2997], ["O", 0.5458, 0.0764, 0.1955], ["O", 0.1484, 0.8651, 0.1633], ["O", 0.2127, 0.2151, 0.7892], ["Hf", 0.1808, 0.1676, 0.4488], ["O", 0.6687, 0.8008, 0.9944], ["O", 0.1986, 0.7655, 0.9515], ["O", 0.4101, 0.444, 0.6227], ["O", 0.6869, 0.8333, 0.2452], ["Mg", 0.918, 0.9331, 0.647], ["O", 0.5623, 0.2596, 0.7792], ["Mg", 0.856, 0.5898, 0.264], ["O", 0.1559, 0.7679, 0.4055], ["Hf", 0.784, 0.6257, 0.5789], ["O", 0.2815, 0.3675, 0.1135], ["Hf", 0.4546, 0.626, 0.6541], ["O", 0.5637, 0.286, 0.5108], ["Hf", 0.2383, 0.3986, 0.7174], ["Hf", 0.5094, 0.8787, 0.2232], ["O", 0.5993, 0.0485, 0.9037], ["O", 0.9533, 0.8581, 0.9919], ["O", 0.9992, 0.0882, 0.7224], ["O", 0.7619, 0.2227, 0.6696], ["O", 0.3995, 0.5228, 0.3675], ["O", 0.5405, 0.5369, 0.0193], ["O", 0.5094, 0.9769, 0.6728], ["Hf", 0.8945, 0.1672, 0.2503], ["Hf", 0.7602, 0.9107, 0.4189], ["O", 0.0591, 0.2881, 0.0744], ["O", 0.1164, 0.0546, 0.9373], ["O", 0.3624, 0.8781, 0.3343], ["Hf", 0.4989, 0.9013, 0.8847], ["O", 0.5018, 0.3192, 0.2899], ["O", 0.0551, 0.4117, 0.7476], ["O", 0.7702, 0.6688, 0.7606], ["Hf", 0.2416, 0.9373, 0.026], ["Hf", 0.4959, 0.3828, 0.9113], ["Hf", 0.6616, 0.633, 0.9004], ["Hf", 0.2102, 0.2494, 0.9809], ["O", 0.2495, 0.302, 0.562], ["O", 0.875, 0.9702, 0.2657], ["Hf", 0.1844, 0.0334, 0.7444], ["O", 0.3219, 0.951, 0.8454], ["O", 0.1332, 0.504, 0.4033], ["O", 0.3164, 0.3902, 0.8848], ["O", 0.5145, 0.7323, 0.8001], ["O", 0.5733, 0.5008, 0.7893], ["Hf", 0.1223, 0.7032, 0.7869], ["Hf", 0.8102, 0.8688, 0.1075], ["O", 0.708, 0.76, 0.49], ["O", 0.8269, 0.4374, 0.6474], ["O", 0.7527, 0.0028, 0.5754], ["O", 0.7606, 0.1593, 0.3648], ["O", 0.9908, 0.6508, 0.6566], ["O", 0.0738, 0.073, 0.3268], ["Hf", 0.939, 0.2673, 0.6987], ["Mg", 0.0489, 0.6564, 0.4862], ["Hf", 0.4127, 0.9468, 0.5122], ["O", 0.085, 0.8743, 0.7339], ["O", 0.9411, 0.862, 0.4742], ["O", 0.8931, 0.5687, 0.4356], ["O", 0.3971, 0.7528, 0.5343], ["O", 0.248, 0.2851, 0.3268], ["O", 0.8161, 0.0525, 0.0611], ["O", 0.0216, 0.2449, 0.5347], ["O", 0.9358, 0.748, 0.206], ["O", 0.3003, 0.1173, 0.0684], ["O", 0.695, 0.5274, 0.2337], ["Hf", 0.6613, 0.0774, 0.7254], ["Hf", 0.3902, 0.3578, 0.4505], ["Hf", 0.8919, 0.3742, 0.0334], ["Mg", 0.9121, 0.5422, 0.7904], ["O", 0.2016, 0.611, 0.1913], ["O", 0.465, 0.6894, 0.221], ["O", 0.3918, 0.133, 0.434], ["O", 0.4256, 0.8883, 0.0541], ["O", 0.7901, 0.2741, 0.1336], ["O", 0.8061, 0.9732, 0.7965], ["Hf", 0.0731, 0.6929, 0.0755], ["Hf", 0.5772, 0.1587, 0.3658], ["O", 0.0289, 0.6114, 0.9118], ["Hf", 0.64, 0.3743, 0.6532], ["O", 0.7968, 0.4972, 0.933], ["Mg", 0.4005, 0.228, 0.1689], ["Mg", 0.6489, 0.1476, 0.0579], ["O", 0.5311, 0.2873, 0.0531], ["O", 0.2377, 0.0214, 0.5671], ["O", 0.9812, 0.5151, 0.1387], ["O", 0.5695, 0.9701, 0.4082]]}, "notes_on_the_results": {"known_limit": "Against 12 measured cases on GaN and SiC, ten of this method's conduction edges were within about 0.8 eV, as often high as low. MgO's was about 3 eV too low, and that of an oxide of Al and Ti 1.5 eV too high. So a change in the barrier for electrons between insulators was no better than predicting none. "}, "run_times": ["r²SCAN and HSE06 on the channel's crystal in our DFT code (4 atoms): 11 s on 16 vCPUs (Intel Xeon).", "melt, quench and vibrations of the glass with PET-MAD, 6 runs (98 atoms): 1,162 to 2,651 s each on 4 vCPUs (AMD EPYC, Intel Xeon).", "r²SCAN relaxation of the glass in our DFT code, 6 runs (98 atoms): 187 to 298 s each on 16 vCPUs (AMD EPYC).", "levels of the glass in our DFT code, once with HSE06 and twice with dielectric-dependent PBE0, 6 runs (98 atoms): 358 to 426 s each on 16 vCPUs (AMD EPYC).", "melt and quench of the insulator on the channel with PET-MAD, 10 runs (289 atoms): 646 to 2,012 s each on 16 vCPUs (AMD EPYC, Intel Xeon).", "r²SCAN relaxation of the stack in our DFT code, 10 runs (379 atoms): 439 to 943 s each on 16 vCPUs (AMD EPYC, Intel Xeon)."]}